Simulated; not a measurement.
{"formula": "C7H4CuN4O3", "space_group": "P-1", "property": "magnetic ground state among collinear orders", "method": {"name": "r²SCAN+rVV10", "program": "dft", "known_error": "On insulators without a U in our tests, it told rightly whether a magnet has a net moment or is an antiferromagnet in 124 of 135, missed measured ordered moments by 0.4 μB on average, and gave an order to 9 of 22 that really have none. Its competing phases and elements may have used any of our builds. Put on one zero, their energies agreed within 0.13 meV per atom in nine of ten, but about one magnetic run in fifty ended in another state."}, "notes": ["The moments are spins alone, and a site's is that within a sphere whose radius is about 0.4 of its atom's shortest bond.", "A label such as O1 counts that element's sites, in the structure's order.", "Without a U, the gap in r²SCAN+rVV10 of a compound with moments on an open d shell can be several times too narrow."], "caution": "Some of these results are doubtful; see the notes after them.", "values": {"magnetic_order": "ferromagnetic", "kind_of_order_is_decided_in_this_method": false, "net_moment_μB_per_formula_unit": 1.0, "magnetisation_T": 0.058, "site_moments_μB": {"Cu": 0.72, "O1": 0.04, "O2": 0.03, "N1": 0.03, "N2": 0.03}, "list_of_orders": [{"order": "spins opposed in none of the Cu–Cu pairs at 3.61 Å, all at 5.13 Å, all at 6.63 Å and none at 6.95 Å", "energy_meV_per_magnetic_atom": 0.0}, {"order": "parallel spins", "energy_meV_per_magnetic_atom": 0}, {"order": "spins opposed in none of the Cu–Cu pairs at 3.61 Å, none at 5.13 Å, all at 6.63 Å and none at 6.95 Å", "energy_meV_per_magnetic_atom": 0.0}, {"order": "spins opposed in none of the Cu–Cu pairs at 3.61 Å, all at 5.13 Å, none at 6.63 Å and none at 6.95 Å", "energy_meV_per_magnetic_atom": 0.0}, {"order": "spins opposed in all of the Cu–Cu pairs at 3.61 Å, none at 5.13 Å, none at 6.63 Å and none at 6.95 Å", "energy_meV_per_magnetic_atom": 0.2}]}, "structure": {"cell": {"a": 6.629, "b": 8.549, "c": 8.308, "alpha": 112.26, "beta": 96.2, "gamma": 107.62}, "sites": [["Cu", "2i", 0.0923, 0.0737, 0.2385], ["C", "2i", 0.1289, 0.338, 0.8695], ["C", "2i", 0.2458, 0.5741, 0.7768], ["C", "2i", 0.2392, 0.5218, 0.9174], ["C", "2i", 0.2673, 0.4516, 0.2479], ["C", "2i", 0.3658, 0.6578, 0.0949], ["C", "2i", 0.3736, 0.6192, 0.2489], ["C", "2i", 0.4826, 0.2448, 0.5879], ["O", "2i", 0.1276, 0.8823, 0.6221], ["O", "2i", 0.2534, 0.007, 0.0463], ["O", "2i", 0.5225, 0.1824, 0.8838], ["N", "2i", -0.0388, 0.8165, 0.1751], ["N", "2i", 0.1791, 0.3144, 0.2526], ["N", "2i", 0.2552, 0.6207, 0.6626], ["N", "2i", 0.3609, 0.1341, 0.4526], ["H", "2i", 0.1641, 0.7792, 0.6254], ["H", "2i", 0.2654, -0.0124, 0.6772], ["H", "2i", 0.3344, 0.9345, 0.0703], ["H", "2i", 0.3577, 0.1039, 0.0279]], "relaxed_in": "r²SCAN+rVV10", "starting_structure": "a calculated one from the Materials Cloud three-dimensional crystals database, as copied in the data set Massive Atomic Diversity"}, "ground_state": {"method": "r²SCAN+rVV10", "program": "dft", "energy_above_hull_meV_per_atom": 337}, "notes_on_the_results": {"notes": ["By their coarse meshes of k-points, the list's energies can be several meV off.", "The lowest orders that were compared lie within 1 meV per magnetic atom of each other, so in this method the crystal would order only below about 10 K, if at all, unless other pairs of spins couple more strongly.", "The magnetic order is undecided, since the lowest states are too close to rank with confidence. One of them has opposed spins and no net moment, and the values are for another.", "This is the lowest state found from 22 collinear starts. The list's distances and energies, per Cu, are from rougher runs with fewer k-points, on the structure relaxed from parallel spins. With the full k-points, and relaxed only where that promised a gain, the best other state lies within 0.1 meV per Cu of it. The list leaves out further states, from 0.0 up."]}}